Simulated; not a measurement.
{"formula": "La2Pt3AuAs4", "space_group": "P-4m2", "property": "orbital make-up of the electronic states", "method": {"name": "r²SCAN, with Löwdin's projections of the states", "program": "our DFT code", "known_error": "In our tests on 61 crystals, our DFT code and VASP agreed within 0.05 eV on a centre and 1 point on a share nine times in ten, but another choice of orbitals often changes a share by 10 to 60% of itself, and typically moves a centre by 0.1 eV, or by 0.3 for an early metal's d and 0.7 for a metal's p."}, "notes": ["Our DFT code projects the states on free atoms' orbitals, made orthogonal by Löwdin's method, and our own script averages over energy, so counts and shares are approximate.", "A shell's centre is the mean energy of the middle 80% of its filled states, over all its element's atoms, and its marks are the means around their 10% and 90% points. Its count includes its share of the bonds, so a formally empty shell has one too.", "Energies are from the Fermi level, and states are counted down to −12 eV, or −17 for La 5d, As 4s and As 4p. A shell may have gaps between its marks, so its centre is a mean and needn't be a level. Weight in a distant band can pull a mark far out, and the centre too.", "Densities of states are of both spins, and are converged to about 5%, except beside narrow peaks and in dips. Those at the Fermi level are averaged over about 0.1 eV, so beside a steep edge they take in its tail.", "The rest of the states lies in shells that aren't named, such as most elements' outer s, or in no orbital, as between the atoms. Most metals' empty p shells aren't projected on, so their neighbours' counts and shares take in part of that weight.", "The d shell of La is wide enough to take in part of the neighbours' states, so its weight in the filled states and at the Fermi level can be too high.", "The f shell of La is empty in the free atom, so its count is mixed in from other states, and its weight in the filled states and at the Fermi level depends much on the projection.", "These states are calculated without spin–orbit coupling, which would split Au 5d and Pt 5d."], "structure": {"cell": {"a": 4.551, "c": 9.765}, "sites": [["La", "2g", 0, 0.5, 0.2517], ["Pt", "1a", 0, 0, 0], ["Pt", "2g", 0, 0.5, 0.6118], ["Au", "1b", 0.5, 0.5, 0], ["As", "1c", 0.5, 0.5, 0.5], ["As", "1d", 0, 0, 0.5], ["As", "2g", 0, 0.5, 0.8657]], "relaxed_in": "r²SCAN", "starting_structure": "a calculated one from the Alexandria database"}, "values": {"filled_shells": {"La 5d": {"electrons_per_atom": 2.1, "centre_eV": -3.21, "lower_mark_eV": null, "upper_mark_eV": -0.7}, "La 4f": {"electrons_per_atom": 0.2, "centre_eV": -2.01, "lower_mark_eV": -5.4, "upper_mark_eV": -0.3}, "Pt 5d": {"electrons_per_atom": 8.8, "centre_eV": -3.94, "lower_mark_eV": -6.1, "upper_mark_eV": -1.7}, "Au 5d": {"electrons_per_atom": 9.4, "centre_eV": -5.29, "lower_mark_eV": -6.5, "upper_mark_eV": -3.2}, "As 4s": {"electrons_per_atom": 1.6, "centre_eV": -11.8, "lower_mark_eV": -13.1, "upper_mark_eV": -4.2}, "As 4p": {"electrons_per_atom": 3.5, "centre_eV": -4.45, "lower_mark_eV": -7.0, "upper_mark_eV": -1.0}}, "states_at_the_fermi_level_per_eV_per_atom": 0.3, "mean_states_per_eV_per_atom_in_ranges_from_the_fermi_level": {"−1.5 to 0 eV": 0.45, "−0.3 to 0 eV": 0.3, "0 to 0.3 eV": 0.27, "0 to 1.5 eV": 0.44}, "shares_at_the_fermi_level_percent": {"As 4p": 31, "La 5d": 23, "Pt 5d": 22, "La 4f": 6, "As 4s": 4, "Au 5d": 3, "the rest": 10}, "states_at_the_fermi_level_per_eV_per_atom_of_its_element": {"La 5d": 0.34, "La 4f": 0.087, "Pt 5d": 0.22, "Au 5d": 0.099, "As 4s": 0.033, "As 4p": 0.23}}, "ground_state": {"method": "r²SCAN", "program": "our DFT code", "energy_above_hull_meV_per_atom": 109, "magnetic_order": "none"}, "notes_on_the_results": {"notes": ["Part of La 5d lies far down, among the s bands, which pull its lower mark down to −9.4 eV, so that isn't given as a value.", "Within 1.5 eV of the Fermi level the density of states, per eV and atom and averaged over about 0.1 eV, is highest (0.97) at the upper end of that range. Within 1.5 eV of the Fermi level it is lowest (0.25) at +0.15 eV."]}, "run_times": {"this_property": ["Our DFT code, r²SCAN single point with density of states (10 atoms, 256 k-points, 1,575-point k-mesh for the density of states): 49 s on 16 vCPUs (Intel Xeon)."]}}